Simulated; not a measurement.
{"formula": "LaAg2Zn2", "space_group": "I4/mmm", "property": "plasma frequency and Fermi velocity", "method": {"name": "r²SCAN", "program": "The DFT code and BoltzTraP2 26.3.1", "known_error": "In our tests on 28 metals, its plasma frequencies missed the measured ones by 13% in the median and were mostly too high, most of all in the magnets Fe and FeSn, at 1.7 and 2.6 times the measured."}, "notes": ["BoltzTraP2 interpolated the bands from 444 irreducible k-points. The sums over the Fermi surface are at 300 K, without spin–orbit coupling. The plasma frequency is Drude's, unscreened. All electrons are taken to have one mean free path λ, which isn't calculated. Correlations that make electrons heavier are left out."], "values": {"plasma_frequency_eV": 5.26, "rms_fermi_velocity_1e5_m_per_s": 5.56, "resistivity_times_mean_free_path_1e-16_ohm_m2": 10.7, "lowest_plasma_frequency_eV": 4.07, "highest_plasma_frequency_eV": 5.77, "resistivity_times_mean_free_path_along_best_axis_1e-16_ohm_m2": 9.01, "resistivity_times_mean_free_path_along_worst_axis_1e-16_ohm_m2": 17.1}, "structure": {"cell": {"a": 4.415, "c": 10.871}, "sites": [["La", "2a", 0, 0, 0], ["Ag", "4e", 0, 0, 0.3758], ["Zn", "4d", 0, 0.5, 0.25]], "relaxed_in": "r²SCAN", "starting_structure": "a calculated one from the Alexandria database"}, "ground_state": {"method": "r²SCAN", "program": "dft", "energy_above_hull_meV_per_atom": 81, "magnetic_order": "none"}, "notes_on_the_results": {"notes": ["The plasma frequency is 5.77 eV in the ab plane and 4.07 along c, with a root mean square of 5.26. On their own k-mesh, these sums have 0.73 states per eV and atom at the Fermi level.", "The resistivity times λ is 9.01 × 10⁻¹⁶ Ω m² in the ab plane and 17.1 along c, with a harmonic mean of 10.7."]}, "run_times": {"this_property": ["r²SCAN single point with band energies, 4 runs (5 atoms, 400 k-points): from 13 s (bands at 180 k-points) to 27 s (bands at 320 k-points) on 4 vCPUs (Intel Xeon), summing to 76 s.", "r²SCAN single point with band energies (5 atoms, 400 k-points, bands at 444 k-points): 8 s on 16 vCPUs (Intel Xeon).", "BoltzTraP2, band interpolation and Boltzmann transport, 3 runs (5 atoms, 5 bands): from 7 s (89 irreducible k-points) to 8 s (444 irreducible k-points) on 4 vCPUs (AMD EPYC), summing to 22 s.", "Together these used 8.7 vCPU-minutes."]}}